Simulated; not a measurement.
{"material": "amorphous Zn₄₁Sn₃₂Ga₂₇ oxide", "nominal_atomic_percent": {"Ga": 11.0, "O": 59.27, "Sn": 13.03, "Zn": 16.7}, "how_its_cells_were_made": "The learned potential PET-MAD-S 1.6 cooled 6 melts of about 100 atoms (starting temperature 3200 to 3700 K) at 70 to 80 K/ps, with its pressure corrected to DFT's, to 45% of their starting temperature, and then to 300 K in a few ps. VASP, in r²SCAN+rVV10 without spin, then relaxed each glass's atoms and volume at 0 K. Springs kept the hot anions from pairing. So fast a quench leaves more disorder than a real glass has, and the composition may really crystallise or unmix.", "cell": "Number 3 of 6. One cell's values scatter about the glass's.", "atoms_in_the_cell": {"Ga": 12, "O": 61, "Sn": 13, "Zn": 17}, "structure": {"method": "A learned potential's quench, last relaxed in r²SCAN+rVV10 by our DFT code.", "cubic_cell_side_angstrom": 10.644, "positions_angstrom": {"Ga": [[8.16, 1.28, 2.24], [0.6, 7.35, 1.65], [4.86, 6.08, 6.77], [8.55, 4.59, 7.73], [6.5, 9.66, 9.71], [8.34, 9.96, 4.67], [3.05, 10.09, 4.19], [2.88, 9.77, 0.92], [4.73, 4.18, 3.55], [8.41, 2.08, 5.87], [5.57, 7.19, 0.85], [0.22, 1.33, 4.21]], "O": [[7.31, 9.06, 3.49], [4.75, 10.25, 4.99], [6.21, 0.9, 2.28], [9.73, 1.33, 9.96], [9.99, 8.0, 0.41], [6.23, 7.07, 9.61], [5.75, 7.65, 6.07], [8.95, 6.45, 8.03], [2.35, 3.72, 6.87], [7.91, 1.13, 4.27], [10.41, 1.92, 6.03], [8.11, 5.16, 10.32], [4.4, 2.02, 7.55], [1.21, 10.59, 0.32], [2.33, 4.32, 9.99], [2.86, 10.2, 7.1], [3.39, 5.33, 3.05], [4.81, 4.79, 5.47], [4.35, 3.16, 1.77], [10.13, 10.26, 4.46], [8.7, 3.95, 5.94], [4.33, 2.46, 4.19], [9.91, 8.24, 6.32], [5.04, 3.18, 9.79], [6.64, 0.93, 9.93], [9.2, 4.89, 2.81], [6.52, 2.32, 6.06], [2.95, 8.87, 9.8], [10.28, 3.65, 0.3], [1.11, 5.56, 1.56], [0.23, 10.01, 8.55], [6.71, 5.54, 7.32], [10.24, 7.65, 3.2], [8.28, 9.14, 9.32], [3.72, 0.69, 10.55], [3.69, 10.47, 2.46], [4.27, 5.22, 8.41], [7.43, 6.95, 1.72], [10.3, 3.88, 8.05], [5.01, 7.68, 2.7], [9.92, 1.93, 2.65], [7.67, 9.43, 6.31], [7.5, 2.83, 1.23], [5.69, 5.2, 0.83], [2.12, 8.31, 1.85], [3.67, 6.52, 0.36], [3.62, 7.45, 7.35], [1.7, 1.85, 8.88], [0.31, 5.8, 5.72], [7.85, 6.44, 4.92], [0.82, 3.4, 4.16], [8.39, 1.09, 7.48], [1.97, 0.9, 4.18], [1.13, 6.5, 8.9], [5.71, 10.13, 8.06], [6.52, 4.53, 3.42], [2.44, 8.44, 4.67], [8.73, 10.32, 1.41], [1.83, 2.91, 1.64], [5.64, 9.08, 0.54], [7.4, 3.38, 8.66]], "Sn": [[6.37, 1.59, 7.98], [0.5, 3.88, 6.08], [3.04, 4.7, 1.18], [3.04, 6.92, 9.19], [7.53, 4.89, 1.7], [5.33, 1.78, 0.63], [3.27, 3.22, 8.66], [4.54, 9.21, 6.71], [0.12, 3.81, 2.28], [9.9, 10.0, 10.43], [7.79, 7.44, 6.63], [2.22, 10.53, 8.92], [6.13, 5.0, 9.45]], "Zn": [[8.37, 7.13, 9.97], [3.18, 7.29, 3.22], [6.54, 7.22, 3.74], [9.67, 6.1, 4.28], [3.88, 2.97, 5.92], [10.33, 1.72, 8.13], [5.84, 1.23, 4.42], [8.59, 2.87, 10.24], [0.89, 1.97, 0.15], [0.22, 6.95, 7.32], [3.01, 1.85, 2.79], [9.26, 9.84, 7.46], [0.42, 4.86, 9.7], [8.66, 8.45, 2.15], [5.63, 9.65, 2.46], [0.5, 8.61, 4.76], [6.89, 4.54, 5.35]]}}, "density": {"method": "The volume that VASP's r²SCAN+rVV10 gave after the learned potential's quench.", "known_error": "It was 4% from the measured density (root mean square) in 45 oxide glasses and dense films.", "g_per_cm3": 6.15}, "thermal_conductivity": {"method": "Calculated by the harmonic theory of Allen and Feldman, in r²SCAN+rVV10 without spin, by our plane-wave PAW DFT code. That relaxed the cell's atoms again at its volume, to 0.003 eV/Å, and found its force constants by perturbation theory, at 500 eV and Γ. They were interpolated to 4×4×4 wavevectors, with the long-ranged forces of the Born charges. A mode's diffusivity sums its couplings to the others by the heat flux, and we gave that sum's delta function a Gaussian's standard deviation of 1 meV, which is four spacings of the lower half of the modes. The modes have Bose–Einstein statistics, and the structure is frozen at every temperature. Anharmonicity, the long free paths of sound waves, any electrons' heat and a film's interfaces are left out.", "known_error": "It usually reads low, and it failed its check on films. For about 55 bulk oxide glasses at room temperature, it gave a median 0.8 of the measured value, and 0.65 to 1.1 for eight in ten. About a quarter of those were measured as diffusivities, which we multiplied by our own heat capacities. For 19 oxide and nitride films the median was 0.8 too, but that range was 0.5 to 1.6, and it predicted the changes between one laboratory's films no better than assuming none. In–Zn and In–Ga–Zn oxides read 0.45 to 0.75, and no oxide of Hf or Zr could be checked. Other temperatures are nearly unchecked, and the cold values can be much lower still, as Si₃N₄'s was at 100 K.", "cautions": ["Some of these results are doubtful; see the notes after them."], "at_300_k_w_per_m_k": 0.876, "along_x_y_and_z_at_300_k_w_per_m_k": [0.834, 0.95, 0.844], "by_temperature_w_per_m_k": {"100 K": 0.463, "150 K": 0.626, "200 K": 0.74, "250 K": 0.82, "300 K": 0.876, "400 K": 0.943, "500 K": 0.98, "600 K": 1.0}, "notes_on_the_results": {"cautions": ["In this cell, the Bragg reflections are near or over our limit for a glass, so there may be some crystalline order."]}}, "dielectric_response": {"method": "Perturbation theory in r²SCAN+rVV10 by our DFT code, on a shifted 2×2×2 mesh, with the ions' part from the harmonic modes at Γ. One soft mode can dominate that part in a cell.", "known_error": "These weren't themselves checked against measurements. In 356 oxide cells both constants were a median 2% above those of a method in VASP, whose static constant erred by about 25% against measured oxides. That one was 1.6 to 1.8 times too high for five of nine films with much La or Zr, and only 0.4 to 0.6 of the four highest measured constants, those of Nb₂O₅, SrTa₂O₆, LaLuO₃ and a bismuth borate.", "electronic_dielectric_constant": 4.16, "static_dielectric_constant": 14.2, "mean_born_charges_e": {"Ga": 3.0, "O": -2.07, "Sn": 4.07, "Zn": 2.21}}, "run_times": ["r²SCAN+rVV10 relaxation, perturbation theory with a field and Allen–Feldman sums in our DFT code (103 atoms): 563 s on 16 vCPUs (AMD EPYC)."]}